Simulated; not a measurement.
{"formula": "Ti5GaAl2", "space_group": "I4/mmm", "property": "relaxed structure and formation energy", "method": {"name": "r²SCAN", "program": "dft", "known_error": "On alloys and other crystals with few anions or none in our tests, it missed measured formation enthalpies by 0.05 eV per atom and volumes by 1.5% on average. Its competing phases and elements may have used any of our builds. Put on one zero, their energies agreed within 0.13 meV per atom in nine of ten, but about one magnetic run in fifty ended in another state."}, "notes": ["A learned potential took the relaxation's first steps, and DFT finished it. No distortion of lower symmetry was looked for, except any that an order of spins or orbitals brings, so the crystal may be unstable against one.", "The hull is built from a list of measured and predicted phases of these elements, in the same method. Most of those were relaxed by a learned potential and then loosely by DFT, which in a few left the potential's cell as it was.", "In our tests the cohesive energies of 22 transition metals missed by 0.4 eV per atom on average, and a compound carries its elements' errors in proportion.", "The states at the Fermi level are averaged over about 0.1 eV.", "A label such as Ti1 counts that element's sites, in the structure's order.", "The formation energy is relative to ω-Ti (lower in r²SCAN than its usual form), α-Ga and fcc Al.", "Our list of phases has no other structure of this formula, so none was compared."], "values": {"formation_energy_eV_per_atom": -0.387, "energy_above_hull_meV_per_atom": 29, "cohesive_energy_eV_per_atom": 4.57, "band_gap_eV": 0.0, "states_at_fermi_level_per_eV_per_atom": 0.92, "unenhanced_sommerfeld_coefficient_mJ_per_K2_per_mol_of_atoms": 2.17, "density_g_per_cm3": 4.68, "volume_Å3_per_atom": 16.11, "magnetic_order": "none", "dimensions_of_bonding": 3, "is_polar": false, "nearest_neighbours_Å": {"Al–Al": 2.8, "Ti–Ga": 2.8, "Ti–Ti": 2.8}, "neighbours": {"Ti1": "4 Ga at 2.80 Å and 8 Ti at 2.86 Å [cuboctahedron]", "Ti2": "6 Ti (4 at 2.80 and 2 at 2.86 Å), 4 Al (2 at 2.85 and 2 at 2.86 Å) and 2 Ga at 2.86 Å [cuboctahedron]", "Ga": "12 Ti (4 at 2.80 and 8 at 2.86 Å) [cuboctahedron]", "Al": "4 Al at 2.80 Å and 8 Ti (4 at 2.85 and 4 at 2.86 Å) [cuboctahedron]"}, "shortest_distances_of_other_pairs_Å": {"Ga–Ga": 3.95}, "lowest_mixture_of_other_formulas": [{"formula": "Ti3Al", "space_group": "P6_3/mmc", "share_of_atoms": 0.333, "formation_energy_eV_per_atom": -0.296, "structure_is_from": "the Materials Project"}, {"formula": "TiAl", "space_group": "P4/mmm", "share_of_atoms": 0.333, "formation_energy_eV_per_atom": -0.444, "structure_is_from": "the Materials Project"}, {"formula": "Ti5Ga3", "space_group": "I4/mcm", "share_of_atoms": 0.333, "formation_energy_eV_per_atom": -0.507, "structure_is_from": "the Materials Project"}], "energy_above_that_mixture_meV_per_atom": 29}, "structure": {"cell": {"a": 3.953, "c": 16.496}, "sites": [["Ti", "2a", 0, 0, 0], ["Ti", "8g", 0, 0.5, 0.125], ["Ga", "2b", 0, 0, 0.5], ["Al", "4e", 0, 0, 0.2494]], "relaxed_in": "r²SCAN", "before_relaxation": {"source": "a calculated one from the Alexandria database", "space_group": "I4/mmm", "cell": {"a": 3.986, "c": 16.356}, "sites": [["Ti", "2a", 0, 0, 0], ["Ti", "8g", 0, 0.5, 0.1255], ["Ga", "2b", 0, 0, 0.5], ["Al", "4e", 0, 0, 0.2493]]}}, "notes_on_the_results": {"notes": ["The relaxed crystal is itself among the listed phases, one from Alexandria.", "No lower state came from starting with parallel or opposed spins. The first, coarse run had moments, which died in the relaxation."]}, "run_times": {"relaxation_and_ground_state": ["The learned potential PET-MAD, first guess at the structure, which DFT may not use (8 atoms): 12 s on 4 vCPUs (Intel Xeon).", "r²SCAN single point, 15 runs (8 atoms): from 5 s (243 k-points, light settings) to 19 s (243 k-points, spin-polarised, light settings) on 4 vCPUs (AMD EPYC), summing to 3.1 min.", "r²SCAN single point, 3 runs (16 atoms, spin-polarised, light settings): from 9 s to 16 s (both of those: 196 k-points) on 16 vCPUs (AMD EPYC), summing to 37 s.", "r²SCAN relaxation, 2 runs (8 atoms, 400 k-points, spin-polarised, 6 steps): 12 to 17 s each on 16 vCPUs (AMD EPYC).", "r²SCAN single point with band energies (8 atoms, 400 k-points, bands at 157 k-points): 19 s on 4 vCPUs (AMD EPYC).", "Together these used 32 vCPU-minutes."]}}